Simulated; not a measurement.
{"formula": "LaRh2B2C", "space_group": "I4/mmm", "property": "phonon spectrum", "method": {"name": "harmonic phonons by finite displacements in r²SCAN", "program": "The DFT code for the forces and phonopy 4.13 for the interpolation, with our own scripts for the force constants and sums", "known_error": "In our tests on crystals that r²SCAN makes metals without moments, the entropy at 298 K was typically 2% from the measured one and at worst 13% too low (13 crystals), the highest optical frequency at Γ, without any longitudinal shift, typically 4% and at worst 14% (14), and the zone's boundary wasn't tested."}, "notes": ["The force constants are from frozen waves at 10 distinct wavevectors, on a superlattice that is at least 10 Å across.", "The electrons are smeared by 0.15 eV, which weakens any anomaly that comes from the Fermi surface.", "The sums over the modes are given whether or not the crystal survives to each temperature, and leave out anharmonicity, thermal expansion and the electrons' part.", "The k-points can move a metal's low modes far: in our tests a denser mesh raised one by half in one metal, and made a large imaginary one real in another.", "An instability that the Fermi surface causes between the calculated wavevectors could be missed, as could a weak one to a uniform strain.", "The Debye temperature is that of a Debye spectrum with the same mean frequency, and can lie far from the usual one, which rests on the sound waves.", "The dispersion's lines are in the reciprocal axes of the conventional cell, and run from Γ up to the wave that doubles the primitive cell. A point with * is interpolated, which is least sure for the lowest branches, and can make a real mode imaginary.", "Wavevectors q are in the reciprocal axes of the conventional cell."], "values": {"has_imaginary_modes": false, "highest_frequency_cm-1": 1221, "optical_frequencies_at_gamma_cm-1": [106, 106, 114, 163, 215, 215, 351, 351, 363, 410, 410, 463, 463, 832, 1206], "frequencies_at_zone_boundary_cm-1": {"q = (0, 0, 1)": [76, 76, 79, 79, 122, 159, 175, 207, 207, 356, 356, 363, 434, 434, 467, 467, 809, 1221], "q = (1/2, 0, 1/2)": [90, 93, 123, 126, 164, 172, 179, 182, 196, 360, 360, 395, 404, 439, 463, 489, 811, 1205], "q = (1/2, 1/2, 0)": [97, 103, 105, 114, 129, 144, 156, 198, 241, 357, 358, 363, 394, 441, 482, 504, 797, 1214]}, "dispersion_cm-1": {"(ζ, 0, 0)": {"ζ = 0": [0, 0, 0, 106, 106, 114, 163, 215, 215, 351, 351, 363, 410, 410, 463, 463, 832, 1206], "ζ = 1/4*": [50, 79, 105, 119, 123, 132, 156, 209, 212, 356, 363, 376, 399, 413, 466, 481, 825, 1205], "ζ = 1/2": [88, 94, 121, 136, 155, 171, 180, 182, 197, 359, 360, 395, 406, 439, 463, 492, 811, 1196], "ζ = 3/4*": [87, 92, 101, 121, 129, 156, 168, 199, 218, 357, 360, 375, 426, 445, 462, 475, 806, 1212], "ζ = 1": [76, 76, 79, 79, 122, 159, 175, 207, 207, 356, 356, 363, 434, 434, 467, 467, 809, 1221]}, "(ζ, ζ, 0)": {"ζ = 0": [0, 0, 0, 106, 106, 114, 163, 215, 215, 351, 351, 363, 410, 410, 463, 463, 832, 1206], "ζ = 1/8*": [30, 34, 90, 107, 117, 128, 159, 210, 216, 353, 363, 366, 404, 410, 457, 482, 829, 1208], "ζ = 1/4": [63, 68, 111, 127, 127, 151, 186, 187, 214, 354, 363, 381, 406, 413, 446, 509, 817, 1211], "ζ = 3/8*": [90, 91, 114, 133, 139, 144, 145, 205, 228, 356, 363, 370, 399, 441, 456, 510, 803, 1213], "ζ = 1/2": [97, 103, 105, 114, 129, 144, 156, 198, 241, 357, 358, 363, 394, 441, 482, 504, 797, 1214]}, "(0, 0, ζ)": {"ζ = 0": [0, 0, 0, 106, 106, 114, 163, 215, 215, 351, 351, 363, 410, 410, 463, 463, 832, 1206], "ζ = 1/4*": [19, 19, 48, 104, 104, 126, 165, 214, 214, 353, 353, 363, 413, 413, 464, 464, 827, 1209], "ζ = 1/2": [40, 40, 87, 100, 100, 145, 169, 210, 210, 355, 355, 364, 421, 421, 465, 465, 818, 1215], "ζ = 3/4*": [60, 60, 92, 92, 113, 156, 173, 208, 208, 356, 356, 364, 430, 430, 467, 467, 811, 1220], "ζ = 1": [76, 76, 79, 79, 122, 159, 175, 207, 207, 356, 356, 363, 434, 434, 467, 467, 809, 1221]}}, "density_of_states": {"bin_width_cm-1": 100, "percent_of_modes": [11, 32, 7, 18, 20, 1, 0, 0, 5, 0, 0, 0, 5]}, "mean_frequency_cm-1": 343, "mean_frequency_by_element_cm-1": {"La": 108, "Rh": 169, "B": 518, "C": 577}, "debye_temperature_of_the_mean_frequency_K": 658, "widest_gap_cm-1": 364, "branch_groups": [{"branches": 9, "range_cm-1": [0, 241], "kinetic_energy_percent": {"Rh": 63, "La": 33}}, {"branches": 7, "range_cm-1": [350, 513], "kinetic_energy_percent": {"B": 64, "C": 32}}, {"branches": 1, "range_cm-1": [796, 832], "kinetic_energy_percent": {"B": 100}}, {"branches": 1, "range_cm-1": [1196, 1221], "kinetic_energy_percent": {"C": 67, "B": 33}}], "zero_point_energy_meV_per_atom": 63.8, "vibrational_free_energy_meV_per_atom": {"50 K": 64, "100 K": 61, "200 K": 50, "298 K": 30, "600 K": -68, "1000 K": -253}, "vibrational_entropy_J_per_K_mol_atoms": {"50 K": 1.9, "100 K": 6.7, "200 K": 15.8, "298 K": 23.0, "600 K": 38.1, "1000 K": 50.2}, "isochoric_heat_capacity_J_per_K_mol_atoms": {"50 K": 4.3, "100 K": 9.9, "200 K": 16.4, "298 K": 19.6, "600 K": 23.0, "1000 K": 24.2}, "isochoric_specific_heat_at_298_K_J_per_g_K": 0.31, "mean_on_site_force_constant_N_per_m": {"La": 109, "Rh": 199, "B": 205, "C": 321}, "rms_displacement_along_one_axis_at_298_K_Å": {"La": 0.077, "Rh": 0.066, "B": 0.08, "C": 0.078}, "rms_displacement_along_one_axis_at_0_K_Å": {"La": 0.035, "Rh": 0.034, "B": 0.06, "C": 0.057}, "rms_displacement_by_axis_at_298_K_Å": {"La": {"c": 0.084, "perpendicular to c": 0.074}, "Rh": {"c": 0.068, "perpendicular to c": 0.066}, "B": {"c": 0.074, "perpendicular to c": 0.083}, "C": {"c": 0.068, "perpendicular to c": 0.082}}}, "structure": {"cell": {"a": 3.885, "c": 10.307}, "sites": [["La", "2a", 0, 0, 0], ["Rh", "4d", 0, 0.5, 0.25], ["B", "4e", 0, 0, 0.3544], ["C", "2b", 0, 0, 0.5]], "relaxed_in": "r²SCAN", "starting_structure": "a calculated one from the Materials Project"}, "ground_state": {"method": "r²SCAN", "program": "dft", "energy_above_hull_meV_per_atom": 0, "magnetic_order": "none"}, "notes_on_the_results": {"notes": ["The zone's boundary is listed only where a wave doubles the cell. The softest mode there has 96% of its kinetic energy on Rh, and moves the atoms mostly perpendicular to c. Rh moves furthest."]}, "run_times": {"this_property": ["r²SCAN single point (6 atoms, 2,048 k-points): 21 s on 4 vCPUs (Intel Xeon).", "r²SCAN single point, 41 runs: from 21 s (6 atoms, 2,048 k-points) to 2.6 min (24 atoms, 512 k-points) on 16 vCPUs, summing to 44 min.", "phonopy, phonon spectrum and thermal properties from given force constants (6 atoms): 2 s on 4 vCPUs (Intel Xeon).", "phonopy, phonon density of states from given force constants (6 atoms): 2 s on 4 vCPUs (Intel Xeon).", "phonopy, phonon dispersion from given force constants (6 atoms): 1 s on 4 vCPUs (Intel Xeon).", "Together these used 12 vCPU-hours."]}}